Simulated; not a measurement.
{"formula": "FeRu3Si2", "space_group": "P4/mmm", "property": "band gap", "method": {"name": "HSE06, without phonons or spin–orbit coupling", "program": "dft", "known_error": "In our tests HSE06 closed several narrow gaps, of up to 0.3 eV, and an optical one of 0.75 eV. A zero can also be false where the real crystal has a lower symmetry."}, "notes": ["The remaining notes are on the crystal's structure and ground state.", "r²SCAN puts the magnetic metals Cr, Fe and Co too low in energy beside many of their compounds, so one that has been made can seem unstable, most of all where that element is among its competing phases.", "r²SCAN can give a metal moments that are too large, or that the real one lacks, and can choose the wrong order."], "values": {"band_gap_eV": 0.0}, "structure": {"cell": {"a": 2.929, "c": 8.822}, "sites": [["Fe", "1a", 0, 0, 0], ["Ru", "1d", 0.5, 0.5, 0.5], ["Ru", "2h", 0.5, 0.5, 0.1773], ["Si", "2g", 0, 0, 0.3315]], "relaxed_in": "r²SCAN", "starting_structure": "a calculated one from the Alexandria database"}, "ground_state": {"method": "r²SCAN", "program": "dft", "energy_above_hull_meV_per_atom": 57, "band_gap_eV": 0.0, "magnetic_order": "antiferromagnetic"}, "run_times": {"this_property": ["HSE06 single point with band energies (12 atoms, 98 k-points, bands at 8 k-points, spin-polarised): 23 s on 16 vCPUs (AMD EPYC).", "HSE06 single point (12 atoms, 98 k-points, spin-polarised): 21 s on 16 vCPUs (AMD EPYC).", "Together these used 12 vCPU-minutes."]}}